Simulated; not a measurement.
{"formula": "TiRhAl", "space_group": "P-62m", "property": "electric field gradients and quadrupole couplings", "method": {"name": "r²SCAN", "program": "dft", "known_error": "In our tests on 74 crystals, 83 quadrupole couplings of various elements lay typically 10% from the measured ones, and within 25% four times in five, though small ones can be far off."}, "notes": ["The gradients are for atoms at rest. Vzz is the tensor's principal value of largest size. A coupling is the size of eQVzz/h, for the isotope's tabulated quadrupole moment Q (Stone, IAEA, INDC(NDS)-0833, 2021). A site's number counts its element's sites in the structure's order."], "caution": "Some of these results are doubtful; see the notes after them.", "structure": {"cell": {"a": 7.248, "c": 2.96}, "sites": [["Ti", "3f", 0.3841, 0, 0], ["Rh", "1a", 0, 0, 0], ["Rh", "2d", "1/3", "2/3", 0.5], ["Al", "3g", 0.7165, 0, 0.5]], "relaxed_in": "r²SCAN", "starting_structure": "a calculated one from the Open Quantum Materials Database"}, "values": {"sites": {"Ti": {"Vzz_1e21_V_per_m2": -1.26, "asymmetry": 0.56, "isotope": "49Ti", "quadrupole_coupling_size_MHz": 7.55, "highest_NQR_line_MHz": 1.57}, "Rh1": {"Vzz_1e21_V_per_m2": 11.0, "asymmetry": 0.0}, "Rh2": {"Vzz_1e21_V_per_m2": 9.02, "asymmetry": 0.0}, "Al": {"Vzz_1e21_V_per_m2": 2.2, "asymmetry": 0.34, "Vzz_axis": "along c", "isotope": "27Al", "quadrupole_coupling_size_MHz": 7.78, "highest_NQR_line_MHz": 2.28}}}, "ground_state": {"method": "r²SCAN", "program": "dft", "energy_above_hull_meV_per_atom": 57, "magnetic_order": "none"}, "notes_on_the_results": {"notes": ["By Löwdin's projections, Al's p orbital along the axis of Vzz holds 0.74 electrons, and the two across it 0.89 each on average. These counts move charge from anions to cations, so they compare only between sites with like neighbours, and to about 0.03 electron. In our tests an imbalance of under 0.2 electron followed the gradient poorly.", "At Ti, Rh1 and Rh2, a coarser mesh of k-points may change the gradient by up to a quarter, or by 0.04 × 10²¹ V/m² where it is small."]}, "run_times": {"this_property": ["r²SCAN single point with electric field gradients (9 atoms, 4,032 k-points): 17 s on 16 vCPUs (AMD EPYC).", "r²SCAN single point with electric field gradients (9 atoms, 1,701 k-points): 53 s on 4 vCPUs (Intel Xeon).", "r²SCAN single point (9 atoms, 833 k-points): 45 s on 4 vCPUs (Intel Xeon).", "Together these used 11 vCPU-minutes."]}}